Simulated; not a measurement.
{"formula": "VW2", "space_group": "Fmmm", "property": "orbital make-up of the electronic states", "method": {"name": "r²SCAN, with Löwdin's projections of the states", "program": "our DFT code", "known_error": "In our tests on 61 crystals, our DFT code and VASP agreed within 0.05 eV on a centre and 1 point on a share nine times in ten, but another choice of orbitals often changes a share by 10 to 60% of itself, and typically moves a centre by 0.1 eV, or by 0.3 for an early metal's d and 0.7 for a metal's p."}, "notes": ["Our DFT code projects the states on free atoms' orbitals, made orthogonal by Löwdin's method, and our own script averages over energy, so counts and shares are approximate.", "A shell's centre is the mean energy of the middle 80% of its filled states, over all its element's atoms, and its marks are the means around their 10% and 90% points. Its count includes its share of the bonds, so a formally empty shell has one too.", "Energies are from the Fermi level, and states are counted down to −17 eV. A shell may have gaps between its marks, so its centre is a mean and needn't be a level. Weight in a distant band can pull a mark far out, and the centre too.", "Densities of states are of both spins, and are converged to about 5%, except beside narrow peaks and in dips. Those at the Fermi level are averaged over about 0.1 eV, so beside a steep edge they take in its tail.", "The rest of the states lies in shells that aren't named, such as most elements' outer s, or in no orbital, as between the atoms. Most metals' empty p shells aren't projected on, so their neighbours' counts and shares take in part of that weight.", "These states are calculated without spin–orbit coupling, which would split W 5d."], "caution": "The crystal's structure or ground state is in some doubt; see the notes after the results.", "structure": {"cell": {"a": 3.114, "b": 4.456, "c": 13.007}, "sites": [["V", "4a", 0, 0, 0], ["W", "8i", 0, 0, 0.3363]], "relaxed_in": "r²SCAN", "starting_structure": "a calculated one from the Alexandria database"}, "values": {"filled_shells": {"V 3d": {"electrons_per_atom": 3.9, "centre_eV": -1.48, "lower_mark_eV": -3.5, "upper_mark_eV": -0.3}, "W 5d": {"electrons_per_atom": 5.0, "centre_eV": -2.67, "lower_mark_eV": -4.8, "upper_mark_eV": -0.9}}, "states_at_the_fermi_level_per_eV_per_atom": 0.54, "mean_states_per_eV_per_atom_in_ranges_from_the_fermi_level": {"−1.5 to 0 eV": 1.16, "−0.3 to 0 eV": 0.76, "0 to 0.3 eV": 0.42, "0 to 1.5 eV": 0.52}, "shares_at_the_fermi_level_percent": {"V 3d": 46, "W 5d": 36, "the rest": 18}, "states_at_the_fermi_level_per_eV_per_atom_of_its_element": {"V 3d": 0.74, "W 5d": 0.29}}, "ground_state": {"method": "r²SCAN", "program": "our DFT code", "energy_above_hull_meV_per_atom": 31, "magnetic_order": "none"}, "notes_on_the_results": {"notes": ["Within 1.5 eV of the Fermi level the density of states, per eV and atom and averaged over about 0.1 eV, is highest (1.52) at −1.15 eV. Within 1.5 eV of the Fermi level it is lowest (0.39) at +0.40 eV.", "The remaining notes are on the crystal's structure and ground state.", "The crystal lies 31 meV per atom above another structure of this formula, one from OQMD in space group I4/mmm."]}, "run_times": {"this_property": ["Our DFT code, r²SCAN single point with density of states (3 atoms, 14×14×14 k-mesh, 26×26×26 k-mesh for the density of states): 17 s on 16 vCPUs (Intel Xeon)."]}}